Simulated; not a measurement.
{"formula": "Mn3FePt12", "space_group": "P4/mmm", "property": "Bader charges", "method": {"name": "r²SCAN, with Bader's analysis of the density", "program": "our DFT code", "known_error": "In our tests on over 100 crystals, our DFT code's and VASP's mean charges of an element differed by 0.01 e in the median, and by about 0.3 e at most, in perchlorates, where our DFT code's match a calculation with all the electrons."}, "notes": ["Sites are numbered by element in the order of the structure's list, and are given only where an element's atoms differ by 0.05 e or more.", "A Bader charge is not an oxidation state: in a salt it's usually smaller, and in an alloy it also counts how the atoms share the space.", "Our own script averages the atoms' charges, and gives any maximum of the density on a bond between two like atoms of a non-metal or metalloid to those atoms.", "Electrons between the atoms, as in an electride, count as an atom's unless the density has a maximum there.", "The values leave out spin–orbit coupling.", "The remaining notes are on the crystal's structure and ground state.", "r²SCAN puts the magnetic metals Cr, Fe and Co too low in energy beside many of their compounds, so one that has been made can seem unstable, most of all where that element is among its competing phases.", "r²SCAN can give a metal moments that are too large, or that the real one lacks, and can choose the wrong order."], "structure": {"cell": {"a": 3.904, "c": 15.626}, "sites": [["Mn", "1a", 0, 0, 0], ["Mn", "2g", 0, 0, 0.2498], ["Fe", "1b", 0, 0, 0.5], ["Pt", "1c", 0.5, 0.5, 0], ["Pt", "1d", 0.5, 0.5, 0.5], ["Pt", "2h", 0.5, 0.5, 0.2512], ["Pt", "4i", 0, 0.5, 0.1253], ["Pt", "4i", 0, 0.5, 0.3773]], "relaxed_in": "r²SCAN", "starting_structure": "a calculated one from the Alexandria database"}, "values": {"mean_charges_e": {"Mn": 1.12, "Fe": 1.06, "Pt": -0.37}, "charges_of_unlike_sites_e": {"Pt1": -0.38, "Pt2": -0.33, "Pt3": -0.39, "Pt4": -0.38, "Pt5": -0.36}, "mean_basin_volumes_Å3": {"Mn": 9.6, "Fe": 9.5, "Pt": 16.7}}, "ground_state": {"method": "r²SCAN", "program": "our DFT code", "energy_above_hull_meV_per_atom": 2, "magnetic_order": "ferromagnetic"}, "run_times": {"this_property": ["Our DFT code, r²SCAN single point with Bader charges (16 atoms, 864 k-points, spin-polarised): 65 s on 16 vCPUs (AMD EPYC)."]}}